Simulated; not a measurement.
{"step": "SiHCl3* → SiHCl2* + Cl*", "covered_by": "CO*, 6 in the cell, or 5.7 a nm²", "face": "δ-Ni₂Si(100)", "about": "Part of a network of reactions for the thermal atomic layer deposition of Ni2Si on itself. The slab was cut from the crystal at rev-vdW-DF2's lattice (a = 5.016, b = 3.715, c = 7.040 Å), and is 6.9 Å thick, with its lowest 44% of atoms held and Ni outermost. In rev-vdW-DF2 it had the lowest surface energy, by only 1 to 3%, of 57 endings of 9 low-index faces that aren't polar, each in its smallest cell, at chemical potentials midway between those of the film's equilibria with its two neighbouring solids. In rev-vdW-DF2's tests of this slab with Cl, CO and an adatom, a finer k-mesh than the energies' moved an energy of adsorption by up to 0.007 eV (0.5%), a wider cell (where the site was the same) by 0.009 eV (0.7%), and more held layers by 0.07 eV (5.0%), where the percentages are of those energies' mean size. The film is taken to be this form of the crystal, though it may grow in another, or be amorphous.", "method": "Plane-wave PAW DFT in our DFT code. rev-vdW-DF2 made the structures and vibrations, from starts that learned potentials proposed, and r²SCAN+rVV10, optB88-vdW and RPBE are single points on those structures. optB88-vdW is close kin to rev-vdW-DF2, so their agreement shows little. RPBE has no dispersion, so it binds large fragments too weakly, to the slab and to each other. A star marks what is adsorbed. Energies are electronic, with no zero-point energy unless they say so. PET-MAD ran with D3 dispersion. The slab is Ni48Si24, with its lowest 32 atoms held, in a cell of 1.05 nm² by 22.5 Å, with a dipole correction. Its k-mesh is 2×2 shifted for structures and 3×3 for energies, which are extrapolated from a Gaussian smearing of 0.2 eV. Each energy had a search for lower electronic states. rev-vdW-DF2's also tested for a magnet, and the other methods have spin only where it found one. In a bond or a structure the slab's atoms are marked (s) and the layer's (l), and z is from the slab's highest atom under the layer alone. Atoms count as bonded within 1.22 times the sum of their covalent radii plus 0.1 Å, and hollows of different stacking aren't told apart. Wavenumbers are with the slab held still, so by the reduced mass the stretch of a bond to one of its atoms is too low, by up to about half where that atom is much the lighter. The layer is held still too, so the stretch of a heavy atom's bond to one of its light atoms can be several times too low. The layer's copies are spectators, and whatever the equation names is added to them. Every structure has that same count, which stay whole on the slab but are arranged anew, and its energy is taken against the layer alone, as its own search arranged it, which needn't be the lowest way. What is added can squeeze the spectators into the rest of a small cell, which can cost more than on a wide face at this coverage. Only a metal atom that is added, bare or in a complex, may bond to spectators, and not if one of its ligands is their like. Any other bond to one counts as another species, and so as another step. Whether such a layer would form, or last at a process's temperature, isn't tested here. Each reactant and product is at its lowest found, in a cell of its own with the whole layer. But SiHCl3* was sought by landing the free molecule, so a lower form may lie behind a barrier. A path may pass through such a form, and the values still count from the given one.", "the_layer_alone_in_rev-vdW-DF2": {"copies_by_their_bonds": {"C to 1 Ni": 6}}, "search": "The learned potential PET-MAD began 18 scans and 40 guesses with the bonds half made, tried tops in 64 further arrangements of the spectators, and refined the lowest. DFT tried 2 of its lowest paths, and a lower one may exist. Moves between sites, of the spectators too, are taken to be faster than the step.", "known_errors": ["Against 15 barriers of small molecules on Ru, Rh, Ir and NiAl, derived from measurements (three are those of functionals that match molecular beams, one of them RPBE), the mean absolute error was 0.41 eV (46% of the mean size) in rev-vdW-DF2, 0.50 (55%) in r²SCAN+rVV10, 0.35 (39%) in optB88-vdW and 0.16 (18%) in RPBE. On average rev-vdW-DF2 put the 7 from the gas 0.56 eV (77%) too low, the 5 splittings on the surface 0.29 eV (31%) too low and the 3 recombinations 0.28 eV (22%) too high. In rev-vdW-DF2, 29 differences between them of over 0.2 eV (0.87 on average) were 58% off, and 86% had the right sign. So rev-vdW-DF2 missed our pass mark (0.2 eV and 25%, with differences under 50% off and 85% right in sign). RPBE met it. Trends between faces are barely tested. No measured case had a halogen, a precursor or a large ligand, or was on Mo or a silicide.", "That check is of clean faces. Among spectators only two values were checked, water's binding among O on Ru and CO's barrier to burning among O on Rh (with 0.44 of a layer, against the measured 0.5), and the mean absolute error was 0.18 eV (20% of the mean size) in rev-vdW-DF2, 0.33 (37%) in r²SCAN+rVV10, 0.18 (21%) in optB88-vdW and 0.27 (30%) in RPBE. These are too few for a pass.", "A lower arrangement may exist. A fragment that is no step's reactant has seldom had such a start.", "Of 161 random states and tops on covered faces, a search twice as long from another seed found one lower by over 0.1 eV for 29 (18%), by 1.12 eV at most, and only a higher one for 25. It found one for 1 of the 2 that had none.", "In 14 random cases with no spin in the narrower cells, VASP's r²SCAN+rVV10 gave the saddles' heights over their two ends within 0.008 eV of this program's on average (1.0% of their mean size), and 0.04 eV at worst."], "outcome": "The top is a saddle that was converged on DFT's forces, with a negative curvature along its mode. DFT relaxations from its two sides gave the structures before and after it. Those could stop at 0.05 eV/Å, so either may be a shelf and no true minimum.", "top_above_the_reactants_eV": {"covered": {"optB88-vdW": 0.49, "RPBE": 0.67}, "clean": {"rev-vdW-DF2": 0.26, "r²SCAN+rVV10": 0.28, "optB88-vdW": 0.28, "RPBE": 0.3}}, "top_above_the_free_molecule_eV": {"covered": {"r²SCAN+rVV10": -0.32, "optB88-vdW": -0.21, "RPBE": 1.49, "signs": "differ, but only by RPBE's"}, "clean": {"rev-vdW-DF2": -1.31, "r²SCAN+rVV10": -1.53, "optB88-vdW": -1.24, "RPBE": -0.32}}, "top_above_the_products_eV": {"covered": {"r²SCAN+rVV10": 1.26, "optB88-vdW": 1.14, "RPBE": 1.25}, "clean": {"rev-vdW-DF2": 0.93, "r²SCAN+rVV10": 1.11, "optB88-vdW": 0.81, "RPBE": 0.74}}, "reaction_energy_eV": {"covered": {"rev-vdW-DF2": -0.71, "r²SCAN+rVV10": -0.79, "optB88-vdW": -0.65, "RPBE": -0.57, "range": "0.22 eV, 32% of their mean size (0.14 eV without RPBE)", "signs": "agree"}, "clean": {"rev-vdW-DF2": -0.68, "r²SCAN+rVV10": -0.83, "optB88-vdW": -0.53, "RPBE": -0.44}}, "rise_of_the_top_from_the_clean_face_eV": {"r²SCAN+rVV10": 1.21, "optB88-vdW": 1.03, "RPBE": 1.81, "signs": "agree"}, "entrance": "PET-MAD pressed the molecule through the layer onto the slab and lifted it off in several ways, and DFT relaxed only the highest point of the lowest one or two, with the height of its centre held and springs that keep its bonds from stretching far, which can raise it. A point whose layer then moved by over 0.8 Å is passed over, so the easiest way in may be lower. It lay 5.5 Å from the slab, and at -0.13 eV against the free molecule in rev-vdW-DF2. So no clear barrier over the gas was seen, but the potential may hide one further in. The layer moved by up to 0.3 Å in that relaxation, so a point further in may lie higher.", "rates": {"about": "By transition-state theory, at kT/h over the highest in free energy of the top and the two sides, with no tunnelling, diffusion or count of equivalent paths. Where two fragments meet, a constant is per site, and is to be multiplied by both coverages. The adsorbate's atoms vibrate harmonically on a rigid slab, with imaginary modes and those under 50 cm⁻¹ raised to that, which understates the entropy of what is loosely bound. They leave out the layer's own vibrations and the entropy of its arrangements.", "°C": [200, 300, 400], "forward": {"rev-vdW-DF2_zero_point_change_to_the_top_eV": 0.0, "rev-vdW-DF2_prefactor_over_the_top_at_300_°C_per_s": "2.3e+12", "log10_rate_constant_per_s": {"rev-vdW-DF2": [7.3, 8.2, 8.8], "r²SCAN+rVV10": [7.3, 8.2, 8.8], "optB88-vdW": [7.2, 8.1, 8.7], "RPBE": [5.2, 6.4, 7.3], "range": [2.1, 1.8, 1.5], "range_without_RPBE": [0.1, 0.1, 0.1]}}, "backward": {"rev-vdW-DF2_zero_point_change_to_the_top_eV": -0.01, "rev-vdW-DF2_prefactor_over_the_top_at_300_°C_per_s": "2.1e+12", "log10_rate_constant_per_s": {"rev-vdW-DF2": [-0.1, 2.1, 3.6], "r²SCAN+rVV10": [-0.9, 1.4, 3.0], "optB88-vdW": [0.3, 2.4, 3.9], "RPBE": [-0.8, 1.5, 3.1], "range": [1.2, 1.0, 0.9], "range_without_RPBE": [1.2, 1.0, 0.9]}}, "from_the_gas": {"about": "Of an ideal gas that is trapped at every collision, and then either leaves or takes this step, on 15 sites a nm². It assumes a free way to where the path begins, which may be a ready hole in the layer, so the real chance may be orders of magnitude lower.", "collisions_per_site_and_s_at_10_Pa": [6900.0, 6300.0, 5800.0], "log10_chance_per_collision_if_the_way_in_is_free": {"rev-vdW-DF2": [-3.5, -3.6, -3.6], "r²SCAN+rVV10": [-1.5, -1.9, -2.2], "optB88-vdW": [-2.7, -2.9, -3.1], "RPBE": [-20.8, -17.8, -15.8], "range": [19.3, 15.9, 13.6], "range_without_RPBE": [2.0, 1.7, 1.4]}}}, "in_rev-vdW-DF2": {"apart": {"SiHCl3*": "Si to 1 Ni; H to 1 Ni", "Cl*": "Cl to 1 Ni and 1 Si", "SiHCl2*": "Si to 2 Ni; Cl to 1 Ni"}, "along_the_path": {"before": {"eV_against_the_top_on_the_structures_mesh": -0.41, "parting_Si2–Cl5_Å": 2.29, "bonded": "Si to 1 Ni; H to 1 Ni; Cl to 1 Ni"}, "top": {"eV_against_the_top_on_the_structures_mesh": 0.0, "parting_Si2–Cl5_Å": 3.11, "bonded": "Si to 1 Ni and 1 Si; H to 1 Ni; Cl to 1 Ni"}, "after": {"eV_against_the_top_on_the_structures_mesh": -0.06, "parting_Si2–Cl5_Å": 3.59, "bonded": "Si to 1 Ni and 1 Si; H to 1 Ni; Cl to 2 Ni"}}, "at_the_top": {"bonds_to_the_slab_Å": {"Si2–Ni(s)": [2.25], "Si2–Si(s)": [2.49], "H3–Ni(s)": [1.61], "Cl5–Ni(s)": [2.19]}, "own_bonds_Å": {"Cl1–Si2": 2.05, "Si2–H3": 1.64, "Si2–Cl4": 2.05}, "bader_charge_e": -0.46, "bader_charges_e": {"Cl1": -0.71, "Si2": 1.94, "H3": -0.5, "Cl4": -0.71, "Cl5": -0.48}, "work_function_eV": {"the_layer_alone": 5.7, "with_it": 5.83}, "wavenumbers_cm-1": "25 33 68 108 111 119 131 183 239 267 505 519 558 1263 1583", "to_the_nearest_spectators_Å": ["H3–C(l) 2.68", "Cl5–C(l) 3.05", "Cl1–C(l) 3.18"], "structure_Å": "Cl1 0.00 0.00 2.80; Si2 1.44 -0.87 1.64; H3 2.57 0.32 1.60; Cl4 2.40 -2.26 2.81; Cl5 -0.69 -3.13 1.76; Si(s) 0.92 -1.43 -0.73; Ni(s) 2.50 0.24 0.00; Ni(s) -0.67 -3.10 -0.43; C(l) 4.41 2.26 1.38; C(l) -2.78 -5.34 1.65; C(l) -0.63 2.91 1.70"}}, "notes": ["In RPBE the reactant lies above the free molecule at this structure, so barriers and rates from that state mean little there."], "doubts": ["Some of these results are doubtful; see the notes after them."], "notes_on_the_results": {"doubts": ["On PET-MAD 8 of 56 starts of SiHCl3* broke up, so it may split where it reaches the slab, as most of those starts put it in a ready hole in the layer. Its state is only the lowest that stayed whole.", "In rev-vdW-DF2 3 of 5 starts of SiHCl3* on the clean face didn't stay as they were. The lowest of those became SiCl3* + H*, 0.17 eV below the given state, which may be short-lived.", "On PET-MAD 28 of 112 starts of SiHCl3* on the clean face broke up, so it may split as it lands. Its state is only the lowest that stayed whole.", "On a rigid slab the saddle has no imaginary mode, so its lowest one is left out of the rates.", "In rev-vdW-DF2 the minimum just after the top is shallow, and lies about 1.12 eV above the products' own states. The way on from there wasn't followed, so the barrier may be too low."]}, "run_times": ["a search for a fragment's layers with the learned potential PET-MAD (112 atoms): 4,357 s on 16 vCPUs (AMD EPYC).", "anneals by molecular dynamics, and relaxations with a learned potential, and not DFT (84 atoms): 110 s on one shared H100.", "relaxations with a learned potential, and not DFT (84 atoms): 2 s on one shared H100.", "rev-vdW-DF2 relaxation of a slab in our DFT code, 5 runs (84 atoms): 111 to 246 s each on 16 vCPUs (AMD EPYC, Intel Xeon).", "rev-vdW-DF2 single point on a slab in our DFT code, with a search for lower electronic states, 3 runs (84 to 89 atoms): 34 to 802 s each on 16 vCPUs (AMD EPYC, Intel Xeon).", "a search for a fragment's poses with the learned potential PET-MAD (77 atoms): 508 s on 16 vCPUs (AMD EPYC).", "a search for a step's saddles with the learned potential PET-MAD, 2 runs (77 to 89 atoms): 1,104 to 3,451 s each on 16 vCPUs (AMD EPYC, Intel Xeon).", "a search for a fragment's poses among spectators with the learned potential PET-MAD (89 atoms): 879 s on 16 vCPUs (Intel Xeon).", "rev-vdW-DF2 search for a saddle and its ends in our DFT code, with the learned potential PET-MAD choosing the steps (89 atoms): 957 s on 16 vCPUs (Intel Xeon).", "r²SCAN+rVV10 single point on a slab in our DFT code, with a search for lower electronic states, 2 runs (84 to 89 atoms): 208 to 435 s each on 16 vCPUs (AMD EPYC, Intel Xeon).", "optB88-vdW single point on a slab in our DFT code, with a search for lower electronic states, 2 runs (84 to 89 atoms): 62 to 73 s each on 16 vCPUs (AMD EPYC, Intel Xeon).", "RPBE single point on a slab in our DFT code, with a search for lower electronic states, 2 runs (84 to 89 atoms): 42 to 56 s each on 16 vCPUs (AMD EPYC, Intel Xeon).", "rev-vdW-DF2 force constants of an adsorbate by finite differences in our DFT code (89 atoms): 448 s on 16 vCPUs (AMD EPYC)."]}